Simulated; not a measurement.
{"formula": "Ni2HfSn", "space_group": "P6_3/mmc", "property": "orbital make-up of the electronic states", "method": {"name": "r²SCAN, with Löwdin's projections of the states", "program": "our DFT code", "known_error": "In our tests on 61 crystals, our DFT code and VASP agreed within 0.05 eV on a centre and 1 point on a share nine times in ten, but another choice of orbitals often changes a share by 10 to 60% of itself, and typically moves a centre by 0.1 eV, or by 0.3 for an early metal's d and 0.7 for a metal's p."}, "notes": ["Our DFT code projects the states on free atoms' orbitals, made orthogonal by Löwdin's method, and our own script averages over energy, so counts and shares are approximate.", "A shell's centre is the mean energy of the middle 80% of its filled states, over all its element's atoms, and its marks are the means around their 10% and 90% points. Its count includes its share of the bonds, so a formally empty shell has one too.", "Energies are from the Fermi level, and states are counted down to −12 eV, or −17 for Hf 5d, Sn 5s and Sn 5p. A shell may have gaps between its marks, so its centre is a mean and needn't be a level. Weight in a distant band can pull a mark far out, and the centre too.", "Densities of states are of both spins, and are converged to about 5%, except beside narrow peaks and in dips. Those at the Fermi level are averaged over about 0.1 eV, so beside a steep edge they take in its tail.", "The rest of the states lies in shells that aren't named, such as most elements' outer s, or in no orbital, as between the atoms. Most metals' empty p shells aren't projected on, so their neighbours' counts and shares take in part of that weight.", "These states are calculated without spin–orbit coupling, which would split Hf 5d and Sn 5p."], "values": {"filled_shells": {"Ni 3d": {"electrons_per_atom": 8.9, "centre_eV": -2.22, "lower_mark_eV": -3.6, "upper_mark_eV": -1.1}, "Hf 5d": {"electrons_per_atom": 3.1, "centre_eV": -2.72, "lower_mark_eV": -6.3, "upper_mark_eV": -0.6}, "Sn 5s": {"electrons_per_atom": 1.3, "centre_eV": -8.69, "lower_mark_eV": -10.1, "upper_mark_eV": -4.2}, "Sn 5p": {"electrons_per_atom": 3.1, "centre_eV": -3.81, "lower_mark_eV": -6.2, "upper_mark_eV": -0.9}}, "states_at_the_fermi_level_per_eV_per_atom": 0.71, "mean_states_per_eV_per_atom_in_ranges_from_the_fermi_level": {"−1.5 to 0 eV": 0.92, "−0.3 to 0 eV": 0.43, "0 to 0.3 eV": 0.66, "0 to 1.5 eV": 0.34}, "shares_at_the_fermi_level_percent": {"Ni 3d": 50, "Hf 5d": 30, "Sn 5p": 14, "the rest": 5}, "states_at_the_fermi_level_per_eV_per_atom_of_its_element": {"Ni 3d": 0.71, "Hf 5d": 0.86, "Sn 5s": 0.013, "Sn 5p": 0.4}}, "structure": {"cell": {"a": 4.228, "c": 8.051}, "sites": [["Ni", "4f", "1/3", "2/3", 0.5915], ["Hf", "2c", "1/3", "2/3", 0.25], ["Sn", "2a", 0, 0, 0]], "relaxed_in": "r²SCAN", "starting_structure": "a calculated one from the Open Quantum Materials Database"}, "ground_state": {"method": "r²SCAN", "program": "our DFT code", "energy_above_hull_meV_per_atom": 46, "magnetic_order": "none"}, "notes_on_the_results": {"notes": ["Within 1.5 eV of the Fermi level the density of states, per eV and atom and averaged over about 0.1 eV, is highest (2.26) at −1.35 eV. Within 1.5 eV of the Fermi level it is lowest (0.14) at +1.25 eV.", "The remaining notes are on the crystal's structure and ground state.", "An estimate puts this formula's other structure higher. It rests on a stored DFT result in VASP's r²SCAN, shifted by a fit to the scale of our DFT code's r²SCAN. Only the shift depends on a structure that a learned potential relaxed."]}, "run_times": {"this_property": ["Our DFT code, r²SCAN single point with density of states (8 atoms, 500 k-points, 2,592-point k-mesh for the density of states): 50 s on 4 vCPUs (Intel Xeon)."]}}